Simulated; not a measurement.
{"formula": "CoMn2V3(PO4)6", "space_group": "P1", "property": "altermagnetism and spin splitting", "method": {"name": "r²SCAN+U (U = 2.3 eV on Co, 1.7 eV on Mn and 1 eV on V)", "program": "dft", "known_error": "Its classing of a given order agreed with a second analysis for all 137 antiferromagnets in our tests, so it is as sure as the calculated order and structure."}, "notes": ["These values belong to the calculated collinear order, which may well not be the real one, and another order would have others.", "The remaining notes are on the crystal's structure and ground state.", "In our tests on oxides, the gap in r²SCAN with a U missed measured ones by 0.5 eV on average, and was about as often too wide as too narrow.", "r²SCAN+U can choose the wrong magnetic order, or give one to a crystal that really has none.", "With a U, an order of the d orbitals can distort a crystal far more than it really does."], "caution": "The crystal's structure or ground state is in some doubt; see the notes after the results.", "structure": {"cell": {"a": 8.488, "b": 8.49, "c": 8.491, "alpha": 60.39, "beta": 60.39, "gamma": 60.33}, "sites": [["Co", "1a", 0, 0, 0], ["Mn", "1a", 0.1425, 0.1373, 0.137], ["Mn", "1a", 0.6416, 0.6391, 0.6402], ["V", "1a", 0.2872, 0.2837, 0.2835], ["V", "1a", 0.4984, 0.4948, 0.4956], ["V", "1a", 0.7894, 0.7867, 0.7862], ["P", "1a", 0.1017, 0.6781, 0.3963], ["P", "1a", 0.1885, 0.5982, 0.893], ["P", "1a", 0.3983, 0.0991, 0.6783], ["P", "1a", 0.6016, 0.8916, 0.1856], ["P", "1a", 0.682, 0.3958, 0.0993], ["P", "1a", 0.8969, 0.1839, 0.5973], ["O", "1a", 0.0216, 0.6379, 0.8357], ["O", "1a", 0.065, 0.1925, 0.4033], ["O", "1a", 0.1022, 0.8675, 0.2348], ["O", "1a", 0.1386, 0.5164, 0.3352], ["O", "1a", 0.1682, 0.7563, 0.9386], ["O", "1a", 0.1976, 0.4039, 0.0617], ["O", "1a", 0.2355, 0.1021, 0.8666], ["O", "1a", 0.2556, 0.6215, 0.4771], ["O", "1a", 0.3381, 0.1357, 0.5158], ["O", "1a", 0.3853, 0.5593, 0.7305], ["O", "1a", 0.4081, 0.0608, 0.1931], ["O", "1a", 0.4803, 0.2519, 0.6213], ["O", "1a", 0.5205, 0.3346, 0.1358], ["O", "1a", 0.5606, 0.902, 0.6982], ["O", "1a", 0.5636, 0.7294, 0.3821], ["O", "1a", 0.6252, 0.4771, 0.2528], ["O", "1a", 0.6421, 0.834, 0.0182], ["O", "1a", 0.7009, 0.5586, 0.9026], ["O", "1a", 0.7336, 0.3801, 0.5611], ["O", "1a", 0.7596, 0.9378, 0.1651], ["O", "1a", 0.8387, 0.0165, 0.638], ["O", "1a", 0.8714, 0.234, 0.1007], ["O", "1a", 0.905, 0.6969, 0.5594], ["O", "1a", 0.9444, 0.1613, 0.7552]], "relaxed_in": "r²SCAN+U (U = 2.3 eV on Co, 1.7 eV on Mn and 1 eV on V)", "starting_structure": "a calculated one from the Materials Project"}, "values": {"is_altermagnet": false, "largest_spin_moment_within_a_sphere_μB": 4.35}, "ground_state": {"method": "r²SCAN+U", "program": "dft", "energy_above_hull_meV_per_atom": 24, "magnetic_order": "antiferromagnetic", "kind_of_order_is_decided_in_this_method": false}, "notes_on_the_results": {"notes": ["In the calculated order, spins are parallel out to 3.05 Å, and opposed in all of the V1–V2 pairs at 4.39 Å and in all of the Co–V3 pairs at 4.41 Å. An element's sites are numbered as they come in the structure. The real crystal's pattern can be another.", "It isn't an altermagnet, since a translation takes one spin's atoms to the other's, which makes the two spins' bands the same at every k-point. None of the orders that were searched is one.", "The remaining notes are on the crystal's structure and ground state.", "The crystal's structure is within 0.1 Å of space group R3.", "The crystal's relaxation began in space group R3 with 36 atoms in the primitive cell, and didn't keep that symmetry.", "The magnetic order is undecided, since the lowest states are too close to rank with confidence."]}}